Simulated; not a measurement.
{"formula": "LiZrO(PO4)", "space_group": "C2/c", "property": "spin–orbit splittings at the band edges", "method": {"name": "r²SCAN with spin–orbit coupling", "program": "dft", "known_error": "In our tests on 11 semiconductors with no atom heavier than tellurium, r²SCAN's split-off energies were typically 5% under the measured ones (in Carrier and Wei, arXiv:cond-mat/0403409), while its gaps are usually too narrow, and its spin splittings have had only one test against measurement (Sakano et al., arXiv:1205.3005)."}, "notes": ["The bands, and so the gap, were made self-consistent with spin–orbit coupling, with no atom moved.", "The crystal has an inversion, which with time reversal keeps every level twofold, so no band's spins are split.", "Coordinates of k are in the reciprocal axes of the conventional cell.", "The remaining notes are on the crystal's structure and ground state.", "The gap in r²SCAN is typically 20 to 30% too narrow, by our tests."], "structure": {"cell": {"a": 7.604, "b": 8.024, "c": 7.54, "beta": 118.77}, "sites": [["Li", "4e", 0, 0.3195, 0.25], ["Zr", "4a", 0, 0, 0], ["P", "4e", 0, 0.6384, 0.25], ["O", "4e", 0, 0.0888, 0.25], ["O", "8f", 0.017, 0.2522, 0.5919], ["O", "8f", 0.1802, 0.4812, 0.8517]], "relaxed_in": "r²SCAN", "starting_structure": "a calculated one from the Alexandria database"}, "values": {"r²SCAN_gap_without_the_coupling_eV": 4.96, "r²SCAN_gap_with_the_coupling_eV": 4.95, "valence_top_at": "near k = (0.58, 0.08, 0)", "conduction_bottom_at": "Γ", "valence_spin_splitting_meV": 0, "valence_spin_splitting_coefficient_α_eV_Å": 0, "conduction_spin_splitting_meV": 0, "conduction_spin_splitting_coefficient_α_eV_Å": 0}, "ground_state": {"method": "r²SCAN", "program": "dft", "energy_above_hull_meV_per_atom": 41, "magnetic_order": "none"}, "notes_on_the_results": {"notes": ["Without the coupling, neither edge is a threefold level that lies clear of the other bands, so no split-off energy is given."]}, "run_times": {"this_property": ["r²SCAN+SOC single point with band energies (16 atoms, 45 k-points, with a search for the band edges over many further k-points): 12 s on 16 vCPUs (Intel Xeon)."]}}